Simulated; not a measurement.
{"formula": "Mg2Au5Ga", "space_group": "Pbam", "property": "optical response and colour of a metal", "method": {"name": "r²SCAN", "program": "dft", "known_error": "In our tests on 21 metals, its reflectance near 633 nm missed the measured one by 4 percentage points in the median, but by 19 to 28 in copper, TiN and AuAl₂, and in an earlier test by 38 in VN."}, "notes": ["The spectrum is that of independent particles, without local fields or spin–orbit coupling. The free electrons' damping isn't calculated, but taken as 0.1 eV. The transitions between bands are smeared by 0.1 eV, and their lifetimes, which would smooth peaks and dips, are left out.", "A reflectance is a flat surface's at normal incidence, and the colour is that of its mirror reflection in daylight. They and ε are means over polarisations. The film is free-standing and has that mean ε, and the sunlight is AM1.5G. The sphere is far smaller than the wavelength, and a value for a range is a mean over photon energy.", "r²SCAN puts the filled d bands of Au too high, so any transitions from them begin too low, in a true metal by some tenths of an eV.", "The lowest plasmon is taken as the first energy at which ε₁ rises through zero with an ε₂ under 2, or under 5 if that zero is sharp."], "values": {"unscreened_plasma_energy_of_free_electrons_eV": 7.14, "least_unscreened_plasma_energy_over_polarisations_eV": 6.76, "polarisation_of_plasmon_and_onset": "along c", "lowest_plasmon_eV": null, "interband_onset_eV": null, "reflectance_percent": {"450 nm": 75, "550 nm": 78, "633 nm": 78, "650 nm": 79}, "permittivity_at_633_nm": {"ε1": -21, "ε2": 16}, "interband_ε2": {"0.5 eV": 89, "0.75 eV": 41, "1 eV": 43, "1.25 eV": 35, "1.5 eV": 24, "2 eV": 15, "3 eV": 5.8, "5 eV": 3.7}, "plasmonic_quality_−ε1/ε2_at_633_nm": 1.3, "colour_CIELAB": {"L*": 91, "a*": 0, "b*": 2, "C*": 2}, "sunlight_absorbed_by_an_opaque_piece_percent": 19, "daylight_through_a_10_nm_film_percent": 24, "width_of_hyperbolic_range_eV": 0.0, "absorption_of_a_small_sphere_in_water_um2_per_um3": {"400 to 700 nm": 14, "700 to 1350 nm": 2.2}, "mean_interband_ε2_from_800_to_2500_nm": 42}, "structure": {"cell": {"a": 5.655, "b": 11.201, "c": 4.326}, "sites": [["Mg", "4g", 0.1818, 0.1411, 0], ["Au", "2b", 0, 0, 0.5], ["Au", "4g", 0.1887, 0.396, 0], ["Au", "4h", 0.0616, 0.7418, 0.5], ["Ga", "2d", 0, 0.5, 0.5]], "relaxed_in": "r²SCAN", "starting_structure": "a calculated one from the Alexandria database"}, "ground_state": {"method": "r²SCAN", "program": "dft", "energy_above_hull_meV_per_atom": 34, "magnetic_order": "none"}, "notes_on_the_results": {"notes": ["The free electrons' plasma energy is 7.14 eV (6.8 along a, 7.0 along b and 7.6 along c). The plasmon is given for light polarised along c, where the crystal conducts best. That polarisation's ε₁ first rises through zero at 7.75 eV, but with an ε₂ of 2.9 that is too damped to count as a plasmon. With such a loss a zero counts only if its width is under a fifth of its energy, and this one's width is more than that energy. That polarisation has no plasmon up to 21 eV.", "For light polarised along c, the ε₂ of the transitions between bands is already over 1 at 0.3 eV, the lowest energy that is looked at, so no onset is given.", "At 633 nm, depending on the polarisation, it reflects 78% along a, 76% along b and 81% along c, a contrast of 5 points.", "The absorption of a small sphere of it in water has no strong, clear peak between 0.5 and 5 eV, but rises to 104 μm² per μm³ by 5 eV. The sphere's plasmon needs ε₁ near −3.5 and a small ε₂.", "From 7.76 eV to 8 eV, the highest that is looked at, ε₁ is negative for one polarisation and positive for another. But to count as hyperbolic it has to be larger in size than ε₂ in both, and no such range is 0.05 eV wide. Within that stretch it comes nearest at 7.96 eV, where ε is −0.03 + 2.7i along a, −0.11 + 2.7i along b and 0.08 + 2.9i along c."]}, "run_times": {"this_property": ["r²SCAN single point with independent-particle optics (16 atoms, 216 k-points, 213 bands, k·p interpolation between the k-points): 5.0 min on 4 vCPUs (Intel Xeon)."]}}